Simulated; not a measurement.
{"formula": "WMoTe3Se", "space_group": "P3m1", "property": "lattice thermal conductivity", "of": {"temperature_K": 600}, "method": {"name": "the phonons' Boltzmann equation with three-phonon, four-phonon and isotope scattering, and wave-like tunnelling between branches, on forces from r²SCAN+rVV10", "program": "The DFT code, phono3py 4.13 and FourPhonon 1.3, with our own scripts for the force constants", "known_error": "In our test of r²SCAN+rVV10 near 300 K on 14 crystals of layers or chains, and none of molecules, it was typically a factor of 1.4 from the measured value, and mostly too high."}, "notes": ["W and Mo are ordered here on sites with like surroundings, over which a real sample may mix them at random. The conductivity is the ordered model's. Scattering by disorder is left out, so the disordered alloy's may be several times lower, above all where it mixes unlike masses.", "The conductivity is a mean over directions, for the perfect lattice as it is at 0 K, whether or not that survives to this temperature.", "The force constants were fitted to the forces in 118 randomly displaced supercells, with Born charges found by perturbation theory with r²SCAN.", "Across weak bonds the value is the least sure: in three layered crystals, other random supercells moved it by 11 to 24%, and the ratio of the best direction to the worst by up to 37%.", "The strongest bonds set the cubic forces' share, which says little of a loosely held atom.", "The carriers' medians are weighted by the heat that each mode carries, and that of the free path needn't be the product of the other two. These medians follow whichever modes still carry the heat, so more scattering can raise them.", "The carriers' speed along a direction is only its part that way, and the figures that name no direction are of the mean.", "Branches are counted from the lowest at each wavevector.", "The phonons' mesh has 675 wavevectors, and a listed mode's share of the heat is that of all its equivalent wavevectors together. The modes nearest Γ also stand for the longer waves that the mesh misses, so their shares, and those of the lowest frequencies, depend on the mesh.", "Tunnelling between branches is in the conductivity, and is left out of the shares of the heat and of the medians.", "The grains' walls are taken to scatter every phonon. The values by axis within one grain include tunnelling.", "An element's sites are numbered in the order in which the structure lists them.", "Wavevectors q are in the reciprocal axes of the conventional cell.", "The values leave out spin–orbit coupling.", "The remaining notes are on the crystal's structure and ground state.", "The ground state's two gaps alone don't show whether spin–orbit coupling has inverted the bands.", "With spin–orbit coupling a gap in r²SCAN+rVV10 is usually too narrow, unless the bands are inverted, so it needn't be nearer the real one than the gap without."], "caution": "The crystal's structure or ground state is in some doubt; see the notes after the results.", "structure": {"cell": {"a": 3.474, "c": 27.92}, "sites": [["W", "1a", 0, 0, 0], ["W", "1b", "1/3", "2/3", 0.2434], ["Mo", "1a", 0, 0, 0.5001], ["Mo", "1b", "1/3", "2/3", 0.7566], ["Te", "1a", 0, 0, 0.1781], ["Te", "1a", 0, 0, 0.3088], ["Te", "1a", 0, 0, 0.6914], ["Te", "1a", 0, 0, 0.8217], ["Te", "1b", "1/3", "2/3", 0.4349], ["Te", "1b", "1/3", "2/3", 0.5653], ["Se", "1b", "1/3", "2/3", 0.0576], ["Se", "1b", "1/3", "2/3", 0.9424]], "relaxed_in": "r²SCAN+rVV10", "starting_structure": "a calculated one from the Alexandria database"}, "values": {"conductivity_W_per_m_K": 10, "conductivity_by_axis_W_per_m_K": {"a": 15, "b": 15, "c": 0.54}, "isotopically_pure_conductivity_W_per_m_K": 10, "conductivity_in_100_nm_grains_W_per_m_K": 6.2, "conductivity_by_axis_within_one_100_nm_grain_W_per_m_K": {"a": 9.1, "b": 9.1, "c": 0.26}, "frequency_below_which_heat_is_carried_in_100_nm_grains_cm-1": {"50%": 63, "90%": 103}, "percent_of_heat_by_the_lowest_three_branches_in_100_nm_grains": 24, "lattice_thermal_diffusivity_mm2_per_s": 6.0, "isochoric_heat_capacity_MJ_per_m3_K": 1.68, "heat_carriers": {"median_free_path_nm": 56, "median_speed_km_per_s": 2.2, "median_lifetime_ps": 23, "percent_of_heat_capacity_that_carries_half_the_heat": 3.3}, "heat_carriers_along_the_best_direction": {"median_speed_km_per_s": 2.0, "median_lifetime_ps": 22, "percent_of_heat_capacity_that_carries_half_the_heat": 2.1}, "heat_carriers_along_the_worst_direction": {"median_speed_km_per_s": 1.3, "median_lifetime_ps": 63, "percent_of_heat_capacity_that_carries_half_the_heat": 0.05}, "frequency_below_which_heat_is_carried_cm-1": {"50%": 55, "90%": 94}, "percent_of_heat_by_frequency_cm-1": {"0 to 20": 5, "20 to 40": 27, "40 to 60": 25, "60 to 80": 23, "80 to 100": 12, "100 to 120": 4, "over 120": 4}, "percent_of_heat_by_branch": {"1": 9, "2": 8, "3": 8, "4": 8, "5": 6, "6": 7, "7 to 36": 55}, "modes_that_carry_the_most_heat": [{"branch": 8, "at": "q = (1/15, 0, 0)", "equivalent_wavevectors": 6, "frequency_cm-1": 31, "speed_km_per_s": 3.9, "lifetime_ps": 57, "percent_of_heat": 2.5}, {"branch": 8, "at": "q = (1/15, 0, 1/3)", "equivalent_wavevectors": 6, "frequency_cm-1": 31, "speed_km_per_s": 3.5, "lifetime_ps": 61, "percent_of_heat": 1.8}, {"branch": 8, "at": "q = (0, 1/15, 1/3)", "equivalent_wavevectors": 6, "frequency_cm-1": 31, "speed_km_per_s": 3.5, "lifetime_ps": 57, "percent_of_heat": 1.7}, {"branch": 9, "at": "q = (1/15, 1/15, 1/3)", "equivalent_wavevectors": 12, "frequency_cm-1": 50, "speed_km_per_s": 3.2, "lifetime_ps": 41, "percent_of_heat": 1.6}, {"branch": 2, "at": "q = (1/15, 0, 0)", "equivalent_wavevectors": 6, "frequency_cm-1": 19, "speed_km_per_s": 2.5, "lifetime_ps": 87, "percent_of_heat": 1.4}, {"branch": 10, "at": "q = (1/15, 1/15, 1/3)", "equivalent_wavevectors": 12, "frequency_cm-1": 53, "speed_km_per_s": 3.5, "lifetime_ps": 27, "percent_of_heat": 1.1}, {"branch": 3, "at": "q = (0, 1/15, 1/3)", "equivalent_wavevectors": 6, "frequency_cm-1": 20, "speed_km_per_s": 2.5, "lifetime_ps": 79, "percent_of_heat": 1.1}, {"branch": 3, "at": "q = (1/15, 0, 1/3)", "equivalent_wavevectors": 6, "frequency_cm-1": 20, "speed_km_per_s": 2.5, "lifetime_ps": 77, "percent_of_heat": 1.1}], "heat_capacity_weighted_anharmonic_linewidth_percent_of_frequency": 0.76, "cubic_forces_at_classical_thermal_displacements_percent_of_harmonic": 19, "four_phonon_percent_of_heat_carrying_phonons_scattering": 5, "tunnelling_percent_of_conductivity": 1}, "ground_state": {"method": "r²SCAN+rVV10", "program": "dft", "energy_above_hull_meV_per_atom": 34, "magnetic_order": "none"}, "notes_on_the_results": {"notes": ["The conductivity would be 7% higher without four-phonon scattering, and 12% lower in the relaxation-time approximation.", "Our own correction for the longest sound waves, which phono3py's mesh samples poorly, gives 6% of the conductivity.", "By the fitted force constants, the lowest optical mode at Γ is 15 cm⁻¹, moving the atoms mostly perpendicular to c, with 64% of its kinetic energy on Te (17% on Te4 and 17% on Te3), 23% on W (22% on W2) and 13% on Mo (12% on Mo2); and the lowest mode of the waves that double the cell, at A, is 8 cm⁻¹, moving the atoms mostly perpendicular to c, with 61% of its kinetic energy on Te (15% on Te2 and 15% on Te1), 25% on W (21% on W2) and 12% on Mo. Under 40 cm⁻¹ the fit can be off by tens of cm⁻¹, and can hide a weak instability. A mode can be low because its atoms are heavy, so these shares needn't show which atom is held most loosely.", "A separate calculation of its harmonic spectrum, by frozen waves, found no imaginary mode at its own wavevectors.", "The remaining notes are on the crystal's structure and ground state.", "In r²SCAN+rVV10, a gap as narrow as this crystal's is often half the real one, or less."]}, "run_times": {"this_property": ["Drawing of randomly displaced supercells: 1 s on 4 vCPUs (Intel Xeon).", "r²SCAN+rVV10 single point, 122 runs: from 13 s (36 atoms, 21 k-points) to 3.3 min (60 atoms, 48 k-points) on 16 vCPUs, summing to 73 min.", "r²SCAN DFPT permittivity and Born charges with their ground state (12 atoms, 144 k-points, further k-points of its own for the field's response): 94 s on 16 vCPUs (Intel Xeon).", "phono3py and FourPhonon, phonon Boltzmann transport with three-phonon scattering and randomly sampled four-phonon processes, after a fit of force constants to given forces (12 atoms, 675 three-phonon q-points): 4.9 min on 16 vCPUs (Intel Xeon).", "Together these used 21 vCPU-hours."]}}